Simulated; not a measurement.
{"material": "amorphous SiO₂/largely crystalline HfO₂ with an oxide layer of Pm, at 3.6×10¹⁴ cations/cm²", "family": "thinner and thicker dipole layers between amorphous silica and largely crystalline hafnia", "design": {"dopant": "Pm", "codopant": null, "share": 50, "cations": 4}, "added_cations_1e14_per_cm2": {"Pm": 3.63}, "method": "Learned potentials made this structure. NEP89 quenched the two films, and PET-MAD relaxed them, and then, with every mass set to 25 u, melted the middle of the stack at 5000 K, held it at 3200 K for 4.5 ps, cooled it to 1400 K in 9 ps and then to 100 K, and relaxed it. r²SCAN in our DFT code at 500 eV (PAW, Γ point, dipole correction) then relaxed it for up to 12 steps, towards 0.12 eV/Å. Atoms tagged 0 stayed where the potentials put them, and those tagged 2 moved as one body. The undoped stacks' and crystalline oxides' values were calculated beforehand in our DFT code, with the same PAW files. A threshold shift is the vacuum step of a blank, which is the same stack with a layer of HfO₂, less this stack's. The learned potential is poor for open 4f shells, so it melted La in place of Pm, and only the DFT relaxation tells the two apart. There Pm is trivalent, with its 4f electrons held in the core, so their levels are left out of the gap. The blank's layer has as many cations as this one. What HSE06 adds to the blank is taken from a blank with eight. No cell was tested for whether bonds still join the silica to the hafnia.", "check_against_measurements": "At this dose the method failed its check. With La, Al and Y, mean shifts from the blank were 0.165 V off, where predicting no shift gives 0.166, though the three came out in the measured order. From the stack with no layer, which wasn't the check's zero, they were 0.05 V off. The measured values were interpolated or scaled from other doses, and the other elements and quantities are unchecked at this one. No measured shift was compared for Pm.", "limits": "There is no silicon channel, gate metal or fixed charge, and the layer was put at the interface by hand. The potentials have no explicit long-range electrostatics. PET-MAD's energies favour large dipoles more than r²SCAN's do, so it probably exaggerates differences between layers. The slab's free faces can set its gap. The melt's height is fixed by an assumed volume for each oxide, which the added thickness mostly repeats.", "note": "This is one small glass. Its step scatters from glass to glass by 0.6 to 1.2 V, depending on the layer, so only the mean of many is a prediction. A state's shares are as our DFT code divides it among the atoms, and another division would give other shares.", "caution": "Some of these results are doubtful; see the notes after them.", "zero_of_the_shifts": "The blank only adds HfO₂ to HfO₂, which should shift nothing, yet its vacuum step lies 0.21 ± 0.05 V from that of the stack with no layer, for an unknown cause. So the zero of these shifts is unsure by about that much, and those from the blank were mostly more negative than the measured ones.", "threshold_shift_of_all_cells_V": {"mean": -0.421, "standard_error": 0.082, "cells": 128, "mean_from_the_stack_with_no_layer": -0.207}, "r2SCAN": {"vacuum_step_hafnia_less_silica_eV": -1.693, "slab_gap_eV": 3.965, "highest_filled_state_shares": {"Si": 0.0, "O": 0.94, "Hf": 0.04, "Pm": 0.01}, "lowest_empty_state_shares": {"Si": 0.0, "O": 0.4, "Hf": 0.6, "Pm": 0.0}, "threshold_shift_V": 1.005, "largest_force_left_eV_per_angstrom": 0.113, "dopants": {"Pm": {"effective_coordination_number": 4.59, "oxygen_bond_angstrom": 2.33, "share_of_its_oxygens_on_Si": 0.68, "share_of_its_oxygens_on_Hf": 0.42}}, "Si_O_Si_bridges": 41, "oxygens_on_one_Si": 14, "O_O_bonds": 0}, "structure_from_the_learned_potentials": {"cell_angstrom": [10.5, 10.5, 28.0], "elements": "Si O O O O O O O O O Si O Si O O Si Si Si O O O O Si O O O O O Si O O Si O O O Si Si O O O O O O O O Si O Si O O Si Si Si O Si Si Si Si O O Si O O Si O O O Si O O Si O O O Hf Hf Hf O O Hf Hf O O O O Hf O O O Hf O O Hf O O O Hf O O Hf Hf Hf O Hf O O O O Hf O Hf O O O Hf Hf O O O O Hf O Hf O Hf O O O O Hf O O O O O O O Hf O O O O Hf Hf O O Pm O Pm O Pm Pm O O", "tags": "1011111110001011000010010010010011111100010010001011111110001100110001112112111111112222111212121212212112212222211121222121221212221121112112221111111111", "positions_angstrom": [[6.694, 4.218, 11.589], [1.604, 3.578, 8.631], [8.955, 1.771, 9.453], [2.153, 3.301, 11.195], [1.359, 5.632, 10.098], [8.003, 9.888, 10.086], [7.091, 10.316, 12.868], [6.058, 4.604, 10.113], [4.972, 0.698, 10.682], [5.848, 6.997, 8.994], [1.526, 3.075, 7.098], [8.261, 9.441, 5.367], [9.179, 2.589, 10.806], [1.726, 1.472, 7.033], [10.065, 6.805, 11.727], [1.002, 6.938, 10.895], [8.939, 3.014, 6.013], [4.393, 4.19, 7.04], [9.164, 0.213, 7.49], [5.529, 4.785, 5.982], [2.625, 0.013, 9.885], [5.599, 0.946, 6.195], [9.341, 0.075, 5.872], [9.505, 9.659, 12.221], [7.541, 5.536, 7.551], [2.897, 3.779, 6.434], [1.78, 0.707, 16.899], [0.413, 10.182, 5.61], [8.28, 0.438, 8.81], [4.542, 7.649, 12.978], [4.138, 5.215, 8.273], [7.196, 8.347, 5.999], [2.14, 7.332, 12.015], [7.659, 7.988, 11.941], [0.202, 0.086, 10.125], [0.162, 0.266, 11.761], [1.336, 9.677, 9.432], [7.753, 3.011, 11.404], [1.435, 9.415, 7.85], [3.192, 10.084, 5.962], [8.231, 4.339, 5.31], [9.881, 1.687, 11.986], [5.116, 2.912, 7.736], [6.744, 0.899, 8.525], [8.423, 6.733, 9.72], [7.1, 5.345, 5.992], [7.702, 2.66, 7.037], [7.386, 6.855, 8.495], [4.161, 8.649, 10.532], [7.171, 6.848, 5.311], [1.225, 4.011, 10.138], [5.003, 5.709, 9.549], [10.224, 2.555, 18.164], [10.124, 3.842, 10.461], [4.206, 10.131, 9.811], [8.468, 6.693, 11.324], [7.95, 9.613, 11.703], [1.708, 10.411, 6.594], [7.702, 8.119, 7.528], [9.097, 1.572, 5.221], [6.711, 4.068, 15.403], [5.572, 3.793, 12.607], [4.488, 10.1, 8.191], [6.295, 1.896, 7.334], [0.991, 8.18, 9.914], [1.391, 10.339, 12.627], [5.653, 8.899, 6.017], [4.717, 10.113, 6.582], [10.487, 3.394, 6.524], [4.389, 4.299, 17.275], [3.762, 7.5, 11.598], [4.08, 6.12, 10.798], [4.76, 6.036, 22.779], [9.025, 6.188, 18.358], [5.287, 6.073, 17.428], [6.199, 9.539, 21.252], [3.208, 0.095, 15.378], [6.069, 5.591, 15.301], [3.814, 6.092, 18.93], [8.012, 0.695, 18.677], [2.535, 7.753, 18.652], [1.782, 4.757, 16.918], [9.74, 1.213, 17.379], [0.971, 7.83, 17.353], [2.318, 6.038, 22.727], [0.949, 2.538, 21.247], [10.011, 9.538, 22.778], [5.084, 0.789, 20.961], [1.136, 2.54, 18.966], [5.311, 2.5, 17.485], [9.794, 3.96, 17.479], [10.333, 7.788, 20.964], [5.32, 9.421, 17.4], [5.085, 7.787, 20.965], [3.332, 1.423, 14.099], [10.334, 4.289, 20.963], [0.278, 9.789, 16.921], [2.318, 2.538, 22.72], [5.051, 9.555, 15.34], [8.865, 4.286, 22.356], [6.202, 2.538, 21.257], [8.07, 4.365, 18.73], [10.011, 6.037, 22.778], [7.907, 7.819, 18.688], [1.264, 6.002, 19.149], [5.084, 4.287, 20.964], [2.36, 0.786, 20.765], [10.152, 6.584, 15.301], [0.95, 6.039, 21.252], [2.319, 9.542, 22.725], [3.612, 4.285, 22.353], [7.57, 2.54, 22.734], [7.612, 4.283, 20.772], [3.811, 9.474, 18.825], [2.726, 4.393, 18.601], [0.212, 5.925, 17.032], [7.612, 0.793, 20.772], [9.007, 2.526, 19.274], [7.611, 7.788, 20.771], [4.76, 9.537, 22.776], [3.612, 0.786, 22.35], [1.727, 9.271, 15.347], [6.199, 6.036, 21.254], [8.024, 3.48, 14.701], [3.614, 7.786, 22.354], [7.569, 9.541, 22.725], [6.866, 0.721, 17.059], [2.362, 4.289, 20.766], [9.062, 9.405, 18.308], [8.864, 7.787, 22.354], [10.013, 2.536, 22.776], [10.333, 0.787, 20.96], [9.498, 9.84, 15.372], [5.755, 2.721, 15.467], [4.76, 2.535, 22.779], [3.694, 2.512, 18.85], [1.261, 9.678, 19.081], [2.723, 0.715, 18.683], [7.57, 6.039, 22.727], [4.263, 0.751, 17.117], [6.966, 4.167, 17.105], [2.362, 7.787, 20.77], [0.949, 9.538, 21.25], [8.865, 0.787, 22.355], [6.581, 9.551, 19.114], [6.53, 2.5, 19.1], [6.251, 7.816, 14.236], [6.554, 6.001, 19.076], [3.912, 2.188, 12.078], [7.637, 5.516, 12.032], [7.815, 1.178, 14.744], [0.315, 8.312, 13.909], [4.115, 7.705, 17.089], [6.7, 7.818, 17.064]]}, "structure_after_r2SCAN": {"cell_angstrom": [10.5, 10.5, 28.0], "elements": "Si O O O O O O O O O Si O Si O O Si Si Si O O O O Si O O O O O Si O O Si O O O Si Si O O O O O O O O Si O Si O O Si Si Si O Si Si Si Si O O Si O O Si O O O Si O O Si O O O Hf Hf Hf O O Hf Hf O O O O Hf O O O Hf O O Hf O O O Hf O O Hf Hf Hf O Hf O O O O Hf O Hf O O O Hf Hf O O O O Hf O Hf O Hf O O O O Hf O O O O O O O Hf O O O O Hf Hf O O Pm O Pm O Pm Pm O O", "tags": "1011111110001011000010010010010011111100010010001011111110001100110001112112111111112222111212121212212112212222211121222121221212221121112112221111111111", "positions_angstrom": [[6.704, 4.254, 11.525], [1.604, 3.578, 8.631], [8.935, 1.789, 9.445], [2.168, 3.314, 11.18], [1.389, 5.654, 10.084], [8.092, 9.869, 10.068], [7.398, 10.382, 12.86], [6.102, 4.607, 10.031], [5.004, 0.707, 10.673], [5.848, 6.997, 8.994], [1.526, 3.075, 7.098], [8.261, 9.441, 5.367], [9.175, 2.613, 10.786], [1.726, 1.472, 7.033], [10.119, 6.794, 11.739], [1.029, 6.958, 10.882], [8.939, 3.014, 6.013], [4.393, 4.19, 7.04], [9.164, 0.213, 7.49], [5.529, 4.785, 5.982], [2.664, -0.019, 9.888], [5.599, 0.946, 6.195], [9.341, 0.075, 5.872], [9.741, 9.61, 12.114], [7.541, 5.536, 7.551], [2.897, 3.779, 6.434], [2.456, 0.823, 16.685], [0.413, 10.182, 5.61], [8.28, 0.438, 8.81], [4.614, 7.673, 12.956], [4.138, 5.215, 8.273], [7.196, 8.347, 5.999], [2.198, 7.392, 11.969], [7.782, 8.024, 11.95], [0.269, 0.207, 10.047], [0.272, 0.358, 11.678], [1.36, 9.696, 9.421], [7.76, 3.046, 11.383], [1.435, 9.415, 7.85], [3.192, 10.084, 5.962], [8.231, 4.339, 5.31], [9.829, 1.671, 11.984], [5.116, 2.912, 7.736], [6.744, 0.899, 8.525], [8.448, 6.755, 9.708], [7.1, 5.345, 5.992], [7.702, 2.66, 7.037], [7.386, 6.855, 8.495], [4.238, 8.643, 10.513], [7.171, 6.848, 5.311], [1.241, 4.03, 10.133], [5.016, 5.707, 9.53], [10.94, 2.734, 17.947], [10.144, 3.849, 10.463], [4.242, 10.129, 9.812], [8.537, 6.694, 11.31], [8.159, 9.628, 11.678], [1.708, 10.411, 6.594], [7.702, 8.119, 7.528], [9.097, 1.572, 5.221], [7.364, 4.221, 15.159], [5.541, 3.85, 12.494], [4.488, 10.1, 8.191], [6.295, 1.896, 7.334], [0.933, 8.228, 9.938], [1.55, 10.555, 12.516], [5.653, 8.899, 6.017], [4.717, 10.113, 6.582], [10.487, 3.394, 6.524], [5.112, 4.45, 17.064], [3.836, 7.506, 11.58], [4.119, 6.112, 10.799], [5.526, 6.211, 22.536], [9.751, 6.366, 18.134], [6.003, 6.226, 17.206], [6.965, 9.714, 21.009], [3.791, 0.191, 15.176], [6.679, 5.734, 15.06], [4.552, 6.261, 18.696], [8.728, 0.879, 18.424], [3.27, 7.916, 18.408], [2.509, 4.939, 16.676], [10.462, 1.373, 17.2], [1.692, 8.002, 17.158], [3.084, 6.213, 22.484], [1.714, 2.713, 21.004], [10.776, 9.713, 22.536], [5.85, 0.964, 20.718], [1.862, 2.72, 18.728], [6.001, 2.639, 17.258], [10.51, 4.13, 17.248], [11.099, 7.963, 20.721], [6.026, 9.589, 17.152], [5.851, 7.962, 20.722], [3.774, 1.534, 13.934], [11.1, 4.464, 20.72], [0.929, 9.941, 16.68], [3.084, 2.713, 22.477], [5.658, 9.708, 15.12], [9.63, 4.462, 22.113], [6.967, 2.713, 21.014], [8.791, 4.542, 18.472], [10.776, 6.212, 22.535], [8.616, 7.989, 18.433], [2.007, 6.165, 18.917], [5.85, 4.462, 20.721], [3.126, 0.961, 20.522], [10.794, 6.808, 15.141], [1.715, 6.214, 21.01], [3.084, 9.717, 22.482], [4.378, 4.46, 22.11], [8.335, 2.716, 22.492], [8.378, 4.458, 20.529], [4.547, 9.624, 18.584], [3.448, 4.557, 18.349], [0.929, 6.111, 16.813], [8.378, 0.968, 20.529], [9.734, 2.715, 19.062], [8.377, 7.963, 20.528], [5.525, 9.712, 22.533], [4.378, 0.961, 22.107], [2.282, 9.402, 15.076], [6.964, 6.212, 21.011], [8.615, 3.626, 14.37], [4.379, 7.961, 22.111], [8.335, 9.716, 22.482], [7.567, 0.874, 16.8], [3.128, 4.464, 20.523], [9.772, 9.564, 18.075], [9.629, 7.962, 22.112], [10.778, 2.711, 22.533], [11.099, 0.962, 20.718], [10.092, 10.053, 15.18], [6.425, 2.861, 15.256], [5.525, 2.71, 22.536], [4.41, 2.665, 18.623], [1.996, 9.842, 18.872], [3.435, 0.864, 18.443], [8.335, 6.214, 22.484], [4.946, 0.904, 16.886], [7.683, 4.356, 16.84], [3.127, 7.962, 20.527], [1.715, 9.713, 21.008], [9.63, 0.962, 22.112], [7.306, 9.732, 18.87], [7.266, 2.657, 18.843], [6.441, 7.884, 14.026], [7.29, 6.165, 18.841], [3.991, 2.287, 11.91], [7.636, 5.553, 11.987], [8.328, 1.323, 14.476], [0.728, 8.545, 13.747], [4.817, 7.848, 16.817], [7.388, 7.972, 16.827]]}, "notes_on_the_results": {"known_limit": "Where our DFT code holds a lanthanide's 4f shell in the core, it uses pslibrary's PAW files with an added f projector. That projector was set by agreement with VASP, so a repeat in VASP isn't wholly independent. "}, "run_times": ["melt and quench of 2 cells with the learned potential PET-MAD, 64 runs (154 atoms): 2,827 to 5,290 s each on 4 vCPUs (AMD EPYC).", "r²SCAN relaxation in our DFT code, 128 runs (154 atoms): 116 to 854 s each on 16 vCPUs (AMD EPYC, Intel Xeon).", "HSE06 single point in our DFT code, 4 runs (154 atoms): 492 to 603 s each on 16 vCPUs (AMD EPYC)."]}